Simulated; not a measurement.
{"formula": "Y8Rh5C12", "space_group": "C2/m", "property": "relaxed structure and formation energy", "method": {"name": "r²SCAN", "program": "dft", "known_error": "On alloys and other crystals with few anions or none in our tests, it missed measured formation enthalpies by 0.05 eV per atom and volumes by 1.5% on average. Its competing phases and elements may have used any of our builds. Put on one zero, their energies agreed within 0.13 meV per atom in nine of ten, but about one magnetic run in fifty ended in another state."}, "notes": ["The hull is built from a list of measured and predicted phases of these elements, in the same method. Most of those were relaxed by a learned potential and then loosely by DFT, which in a few left the potential's cell as it was.", "In our tests the cohesive energies of 22 transition metals missed by 0.4 eV per atom on average, and a compound carries its elements' errors in proportion.", "The states at the Fermi level are averaged over about 0.1 eV.", "A label such as Y1 counts that element's sites, in the structure's order.", "The formation energy is relative to hcp Y (ferromagnetic in r²SCAN, unlike the real metal; the moments lower that metal by about 40 meV per Y atom), fcc Rh and graphite.", "Our list of phases has no other structure of this formula, so none was compared."], "structure": {"cell": {"a": 27.878, "b": 3.559, "c": 7.392, "beta": 93.52}, "sites": [["Y", "4i", 0.2937, 0, 0.8809], ["Y", "4i", 0.3004, 0, 0.391], ["Y", "4i", 0.4122, 0, 0.1713], ["Y", "4i", 0.4536, 0, 0.7057], ["Rh", "2a", 0, 0, 0], ["Rh", "4i", 0.1091, 0, 0.4876], ["Rh", "4i", 0.117, 0, 0.1262], ["C", "4i", 0.0231, 0, 0.7557], ["C", "4i", 0.0482, 0, 0.6143], ["C", "4i", 0.1591, 0, 0.8833], ["C", "4i", 0.168, 0, 0.3466], ["C", "4i", 0.2069, 0, 0.8704], ["C", "4i", 0.2158, 0, 0.3673]], "relaxed_in": "r²SCAN", "before_relaxation": {"source": "a calculated one from the Materials Project", "space_group": "C2/m", "cell": {"a": 28.019, "b": 3.571, "c": 7.439, "beta": 93.81}, "sites": [["Y", "4i", 0.2936, 0, 0.8839], ["Y", "4i", 0.3003, 0, 0.3907], ["Y", "4i", 0.412, 0, 0.1715], ["Y", "4i", 0.4532, 0, 0.7029], ["Rh", "2a", 0, 0, 0], ["Rh", "4i", 0.1099, 0, 0.4924], ["Rh", "4i", 0.1168, 0, 0.128], ["C", "4i", 0.0228, 0, 0.7555], ["C", "4i", 0.0479, 0, 0.6141], ["C", "4i", 0.1587, 0, 0.8742], ["C", "4i", 0.1683, 0, 0.347], ["C", "4i", 0.2069, 0, 0.8689], ["C", "4i", 0.2162, 0, 0.3646]]}}, "values": {"formation_energy_eV_per_atom": -0.508, "energy_above_hull_meV_per_atom": 0, "cohesive_energy_eV_per_atom": 6.57, "band_gap_eV": 0.0, "states_at_fermi_level_per_eV_per_atom": 0.2, "unenhanced_sommerfeld_coefficient_mJ_per_K2_per_mol_of_atoms": 0.47, "density_g_per_cm3": 6.22, "volume_Å3_per_atom": 14.64, "magnetic_order": "none", "dimensions_of_bonding": 3, "is_polar": false, "nearest_neighbours_Å": {"C–C": 1.29, "Rh–C": 1.95, "Y–C": 2.35}, "neighbours": {"Y1": "9 C at 2.42 to 2.77 Å, 2 Rh at 3.06 Å and 9 Y at 3.56 to 3.83 Å", "Y2": "9 C at 2.35 to 2.97 Å, 2 Rh at 3.17 Å and 9 Y at 3.56 to 3.77 Å", "Y3": "6 C (2 at 2.57, 2 at 2.59 and 2 at 2.68 Å), 6 Rh (2 at 2.91, 2 at 3.17 and 2 at 3.34 Å) and 6 Y at 3.56 to 3.83 Å", "Y4": "6 C (2 at 2.64, 2 at 2.96 and 2 at 3.28 Å), 6 Rh (2 at 2.82, 2 at 2.98 and 2 at 3.04 Å) and 4 Y (2 at 3.56, 1 at 3.70 and 1 at 3.79 Å) [4 more C at 3.83 to 3.94 Å]", "Rh1": "2 C at 1.95 Å (180° apart), 8 Y (4 at 3.04 and 4 at 3.34 Å) and 2 Rh at 3.34 Å", "Rh2": "2 C at 1.99 and 2.00 Å (177° apart), 1 Rh at 2.69 Å and 6 Y (2 at 2.82 and 4 at 3.17 Å)", "Rh3": "2 C at 2.09 and 2.21 Å (105° apart), 1 Rh at 2.69 Å and 6 Y (2 at 2.91, 2 at 2.98 and 2 at 3.06 Å)", "C1": "1 C at 1.29 Å, 1 Rh at 1.95 Å (C–C–Rh 167°) and 4 Y (2 at 2.57 and 2 at 2.64 Å)", "C2": "1 C at 1.29 Å, 1 Rh at 1.99 Å (C–C–Rh 154°) and 4 Y (2 at 2.59 and 2 at 2.96 Å)", "C3": "1 C at 1.34 Å, 1 Rh at 2.21 Å (C–C–Rh 130°) and 4 Y (2 at 2.68 and 2 at 2.77 Å)", "C4": "1 C at 1.33 Å, 2 Rh at 2.00 and 2.09 Å and 4 Y (2 at 2.71 and 2 at 2.74 Å)", "C5 and C6": "1 C at 1.33 to 1.34 Å and 5 Y at 2.35 to 2.63 Å"}, "lowest_mixture_of_other_formulas": [{"formula": "Y4C7", "space_group": "P2_1/c", "share_of_atoms": 0.605, "formation_energy_eV_per_atom": -0.451, "structure_is_from": "the Materials Project"}, {"formula": "YRh2", "space_group": "Fd-3m", "share_of_atoms": 0.3, "formation_energy_eV_per_atom": -0.774, "structure_is_from": "the Materials Project"}, {"formula": "C", "share_of_atoms": 0.095}], "energy_above_that_mixture_meV_per_atom": -3}, "notes_on_the_results": {"notes": ["DFT reaches this structure both by itself and after a learned potential has taken the relaxation's first steps. No distortion of lower symmetry was looked for, except any that an order of spins or orbitals brings, so the crystal may be unstable against one.", "Through their 9 C, Y1 and Y2 each share faces with 4 Y, edges with 9 Y, and corners with 2 Y. Through its 6 C, Y3 shares faces with 3 Y, edges with 5 Y, and corners with 6 Y (Y–C–Y 127 to 153°). Through its 6 C, Y4 shares faces with 4 Y, edges with 5 Y, and corners with 2 Y (Y–C–Y 153°). That count leaves out Rh.", "The relaxed crystal is itself among the listed phases, one from the Materials Project, and the Materials Project or the COD lists a sample in its space group.", "No lower state came from starting with parallel or opposed spins."]}, "run_times": {"relaxation_and_ground_state": ["The learned potential PET-MAD, first guess at the structure, which DFT may not use (25 atoms): 12 s on 4 vCPUs (Intel Xeon).", "r²SCAN single point, 15 runs: from 6 s (25 atoms, 80 k-points, light settings) to 92 s (25 atoms, 80 k-points, spin-polarised, light settings) on 16 vCPUs, summing to 6.1 min.", "r²SCAN relaxation, 2 runs (25 atoms): 10 s (48 k-points, 5 steps) and 26 s (144 k-points, 8 steps) on 16 vCPUs.", "r²SCAN single point with band energies (25 atoms, 144 k-points, bands at 180 k-points): 29 s on 16 vCPUs (AMD EPYC).", "Together these used 1.9 vCPU-hours."]}}